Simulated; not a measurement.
{"formula": "Al2Ge2O7", "space_group": "C2/c", "property": "surface energy and band edges", "of": {"face": "(1 1 -1)", "termination": "2 O, with AlO at 0.20 Å beneath it as cut"}, "method": {"name": "r²SCAN on a slab, with HSE06 for the band edges that are marked so", "program": "dft", "known_error": "In our tests on ten faces, ionisation energies were on average 0.4 eV off in HSE06 and 0.8 in r²SCAN, and up to 1.1 and 1.7 too low (MgO), and seven faces' affinities 0.3 and 0.4 eV off on average, and up to 0.9 and 1.2; the surface energy is untested."}, "notes": ["The band edges are the crystal's own, and leave out the face's states in the gap.", "The cut breaks 12.0 Al–O (1.82 to 1.92 Å) bonds per nm², for the two new faces together.", "The slab is bare and stoichiometric. A learned potential (PET-OMat) chose its cut and starting positions, from which r²SCAN relaxed it, with its middle held. A reconstruction may have been missed.", "The remaining notes are on the crystal's structure and ground state.", "The gap in r²SCAN is typically 20 to 30% too narrow, by our tests."], "structure": {"cell": {"a": 7.159, "b": 7.741, "c": 9.715, "beta": 110.49}, "sites": [["Al", "8f", 0.1707, 0.0769, 0.4788], ["Ge", "8f", 0.2407, 0.2517, 0.7946], ["O", "4e", 0, 0.6659, 0.25], ["O", "8f", 0.1008, 0.0831, 0.1026], ["O", "8f", 0.2111, 0.2723, 0.3714], ["O", "8f", 0.2133, 0.4313, 0.1014]], "relaxed_in": "r²SCAN", "starting_structure": "a measured one from the Crystallography Open Database", "slab": {"atoms": 88, "thickness_A": 20.1, "surface_cell": {"a": 5.27, "b": 9.85, "gamma": 75.0}}}, "values": {"surface_energy_J_per_m2": 1.19, "ionisation_energy_eV": 8.14, "electron_affinity_eV": 3.71, "ionisation_energy_hse06_eV": 8.99, "electron_affinity_hse06_eV": 3.37, "gap_at_face_eV": 4.25, "empty_surface_states_below_conduction_bottom_eV": 0.18, "tensile_surface_stress_averaged_over_directions_N_per_m": 2.4, "outer_atoms_move_out_from_slab_middle_A": {"O": -0.01}}, "ground_state": {"method": "r²SCAN", "program": "dft", "energy_above_hull_meV_per_atom": 28, "magnetic_order": "none"}, "run_times": {"this_property": ["The learned potential PET-OMat, first guess at the structure, which DFT may not use (22 atoms): 9 s on 4 vCPUs (Intel Xeon).", "The learned potential PET-OMat, screening and relaxations of candidate slabs, 4 runs: from 2.0 min (at most 128 atoms, 1 face) to 12 min (at most 128 atoms, 13 faces) on 16 vCPUs (AMD EPYC), summing to 21 min.", "r²SCAN relaxation in a fixed cell, 6 runs (cell with vacuum): from 67 s (66 atoms, 16 k-points, 4 steps) to 4.7 min (88 atoms, 8 k-points, 6 steps) on 16 vCPUs, summing to 19 min.", "r²SCAN single point, 9 runs (cell with vacuum): from 13 s (44 atoms, 16 k-points) to 2.5 min (88 atoms, 12 k-points) on 16 vCPUs, summing to 6.5 min.", "r²SCAN single point, 3 runs (22 atoms): from 5 s (48 k-points) to 9 s (60 k-points) on 4 vCPUs (AMD EPYC), summing to 23 s.", "r²SCAN single point with band energies, 3 runs (cell with vacuum): from 2.7 min (88 atoms, 12 k-points, bands at 22 k-points) to 3.5 min (66 atoms, 16 k-points, bands at 38 k-points) on 16 vCPUs, summing to 9.2 min.", "r²SCAN single point with band energies, 2 runs (22 atoms, 30 k-points, bands at 1 k-point): 5 s each on 4 vCPUs (AMD EPYC).", "HSE06 single point with band energies (22 atoms, 30 k-points, bands at 1 k-point): 59 s on 16 vCPUs (AMD EPYC).", "HSE06 single point, 3 runs (cell with vacuum): from 3.4 min (44 atoms, 9 k-points) to 21 min (66 atoms, 6 k-points) on 16 vCPUs, summing to 39 min.", "Together these used 25 vCPU-hours.", "These runs were for 3 cuts of its faces together."]}}